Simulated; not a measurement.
{"formula": "MgZr2As2", "space_group": "P4/mbm", "property": "relaxed structure and formation energy", "method": {"name": "r²SCAN", "program": "dft", "known_error": "On compounds other than oxides and halides in our tests, it missed measured formation enthalpies by 0.06 eV per atom and volumes by 1.6% on average. Its competing phases and elements may have used any of our builds. Put on one zero, their energies agreed within 0.13 meV per atom in nine of ten, but about one magnetic run in fifty ended in another state."}, "notes": ["A learned potential took the relaxation's first steps, and DFT finished it. No distortion of lower symmetry was looked for, except any that an order of spins or orbitals brings, so the crystal may be unstable against one.", "The hull is built from a list of measured and predicted phases of these elements, in the same method. Most of those were relaxed by a learned potential and then loosely by DFT, which in a few left the potential's cell as it was.", "In our tests the cohesive energies of 22 transition metals missed by 0.4 eV per atom on average, and a compound carries its elements' errors in proportion.", "The states at the Fermi level are averaged over about 0.1 eV.", "The formation energy is relative to hcp Mg, ω-Zr (lower in r²SCAN than its usual form) and black As (not its usual form).", "Our list of phases has no other structure of this formula, so none was compared."], "values": {"formation_energy_eV_per_atom": -0.96, "energy_above_hull_meV_per_atom": 106, "cohesive_energy_eV_per_atom": 4.73, "band_gap_eV": 0.0, "states_at_fermi_level_per_eV_per_atom": 0.29, "unenhanced_sommerfeld_coefficient_mJ_per_K2_per_mol_of_atoms": 0.67, "density_g_per_cm3": 6.09, "volume_Å3_per_atom": 19.45, "magnetic_order": "none", "dimensions_of_bonding": 3, "is_polar": false, "nearest_neighbours_Å": {"Mg–As": 2.79, "Zr–As": 2.79}, "neighbours": {"Mg": "4 As at 2.79 Å and 8 Zr at 3.34 Å", "Zr": "6 As (2 at 2.79 and 4 at 2.82 Å), 3 Zr (1 at 3.01 and 2 at 3.61 Å) and 4 Mg at 3.34 Å [distorted ZrAs₆ trigonal prism]", "As": "6 Zr (2 at 2.79 and 4 at 2.82 Å), 2 Mg at 2.79 Å and 1 As at 3.12 Å"}, "shortest_distances_of_other_pairs_Å": {"Mg–Mg": 3.61}, "lowest_mixture_of_other_formulas": [{"formula": "Zr3As2", "space_group": "Pnma", "share_of_atoms": 0.667, "formation_energy_eV_per_atom": -1.201, "structure_is_from": "the Materials Project"}, {"formula": "Mg3As2", "space_group": "Ia-3", "share_of_atoms": 0.333, "formation_energy_eV_per_atom": -0.794, "structure_is_from": "the Materials Project"}], "energy_above_that_mixture_meV_per_atom": 106}, "structure": {"cell": {"a": 7.343, "c": 3.606}, "sites": [["Mg", "2a", 0, 0, 0], ["Zr", "4h", 0.1448, 0.6448, 0.5], ["As", "4g", 0.3496, 0.8496, 0]], "relaxed_in": "r²SCAN", "before_relaxation": {"source": "a calculated one from the Alexandria database", "space_group": "P4/mbm", "cell": {"a": 7.391, "c": 3.604}, "sites": [["Mg", "2a", 0, 0, 0], ["Zr", "4h", 0.1459, 0.6459, 0.5], ["As", "4g", 0.3513, 0.8513, 0]]}}, "notes_on_the_results": {"notes": ["Through its 4 As, Mg shares edges with 8 Zr, and corners with 4 Mg (Mg–As–Mg 137°) and 8 Zr. Through its 6 As, Zr shares faces with 3 Zr, edges with 4 Mg and 6 Zr, and corners with 4 Mg and 8 Zr (Zr–As–Zr 147°).", "No lower state came from starting with parallel or opposed spins.", "It has no gap, as the valence and conduction bands overlap, by at least 0.63 eV."]}, "run_times": {"relaxation_and_ground_state": ["The learned potential PET-MAD, first guess at the structure, which DFT may not use (10 atoms): 12 s on 4 vCPUs (AMD EPYC).", "r²SCAN single point, 9 runs (10 atoms): from 6 s (160 k-points, light settings) to 16 s (160 k-points, spin-polarised, light settings) on 4 vCPUs (AMD EPYC), summing to 88 s.", "r²SCAN single point, 3 runs (20 atoms, 96 k-points, spin-polarised, light settings): 6 to 14 s each on 16 vCPUs, summing to 30 s.", "r²SCAN relaxation (10 atoms, 192 k-points, 5 steps): 17 s on 4 vCPUs (AMD EPYC).", "r²SCAN single point with band energies, 2 runs (10 atoms, 224 k-points): 7 s (bands at 373 k-points) and 12 s (bands at 138 k-points) on 16 vCPUs.", "r²SCAN single point with band energies (10 atoms, 224 k-points, bands at 12 k-points): 8 s on 4 vCPUs (AMD EPYC).", "Together these used 21 vCPU-minutes."]}}